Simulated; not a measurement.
{"formula": "Sr2B2O5", "space_group": "P-1", "property": "dielectric response", "method": {"name": "r²SCAN perturbation theory, at 0 K", "program": "dft", "known_error": "In our tests against measurements, in r²SCAN, electronic permittivities of main-group and closed-shell compounds were typically 4% too high (65 crystals), and static ones under 20 were 4% off (85, mostly measured at room temperature)."}, "notes": ["The indices and the reflectance, at normal incidence, hold well below the gap and above the vibrations, and the polarisability is by Clausius and Mossotti's relation. A single permittivity is a mean over directions, and the single index and the reflectance follow from the mean electronic permittivity. The principal indices are listed lowest first, and the birefringence is their spread.", "Tensors have x along a and y in the plane of a and b, and a Born tensor is that of the atom at its site's listed position, with a row for each direction of the field. An element's sites are numbered in the structure's order.", "The listed frequencies are harmonic, at Γ and transverse, with each degenerate set given once. Stability away from Γ wasn't calculated.", "The remaining notes are on the crystal's structure and ground state.", "The gap in r²SCAN is typically 20 to 30% too narrow, by our tests."], "caution": "The crystal's structure or ground state is in some doubt; see the notes after the results.", "structure": {"cell": {"a": 3.87, "b": 6.471, "c": 10.507, "alpha": 106.22, "beta": 90.53, "gamma": 91.65}, "sites": [["Sr", "2i", 0.2194, 0.3324, 0.0831], ["Sr", "2i", 0.2524, 0.7647, 0.6111], ["B", "2i", 0.3284, 0.3449, 0.6708], ["B", "2i", 0.3288, 0.8753, 0.1959], ["O", "2i", 0.2185, 0.0802, 0.2209], ["O", "2i", 0.2487, 0.3305, 0.5423], ["O", "2i", 0.2721, 0.5257, 0.7701], ["O", "2i", 0.2893, 0.7223, 0.078], ["O", "2i", 0.4919, 0.1642, 0.6939]], "relaxed_in": "r²SCAN", "starting_structure": "a guess, made by putting other elements into another crystal's structure, and relaxing or resizing it with learned potentials"}, "values": {"static_permittivity": 6.97, "electronic_permittivity": 2.69, "ionic_permittivity": 4.28, "refractive_index": 1.64, "principal_refractive_indices": [1.583, 1.664, 1.669], "birefringence": 0.086, "reflectance_below_the_gap": 0.059, "electronic_polarisability_Å3_per_formula_unit": 10.8, "static_permittivity_tensor": [[6.55, -0.34, 0.21], [-0.34, 7.4, -0.15], [0.21, -0.15, 6.96]], "electronic_permittivity_tensor": [[2.57, -0.1, 0.06], [-0.1, 2.73, 0.02], [0.06, 0.02, 2.76]], "born_charges_e": [{"site": "Sr1", "mean": 2.45, "tensor": [[2.53, 0.03, 0.02], [0.05, 2.34, -0.14], [-0.01, -0.12, 2.47]]}, {"site": "Sr2", "mean": 2.41, "tensor": [[2.46, 0.05, -0.01], [0.05, 2.37, 0.14], [0.02, 0.11, 2.41]]}, {"site": "B1", "mean": 2.03, "tensor": [[0.99, -0.87, 0.2], [-0.86, 2.33, 0.08], [0.33, -0.09, 2.77]]}, {"site": "B2", "mean": 2.06, "tensor": [[1.13, -0.72, 0.61], [-0.8, 2.57, 0.35], [0.52, 0.54, 2.49]]}, {"site": "O1", "mean": -1.83, "tensor": [[-1.5, 0.41, 0.02], [0.44, -2.47, -0.13], [0.04, -0.22, -1.52]]}, {"site": "O2", "mean": -1.81, "tensor": [[-1.5, 0.13, -0.24], [0.14, -1.41, 0.12], [-0.28, 0.13, -2.52]]}, {"site": "O3", "mean": -1.79, "tensor": [[-1.49, 0.23, 0.12], [0.22, -1.79, -0.4], [0.11, -0.36, -2.1]]}, {"site": "O4", "mean": -1.81, "tensor": [[-1.39, 0.01, -0.14], [0.02, -1.71, -0.49], [-0.12, -0.44, -2.33]]}, {"site": "O5", "mean": -1.71, "tensor": [[-1.23, 0.73, -0.57], [0.74, -2.23, 0.46], [-0.59, 0.46, -1.66]]}], "infrared_active_frequencies_cm-1": [81, 112, 146, 167, 179, 203, 216, 242, 244, 250, 266, 279, 430, 466, 611, 656, 723, 736, 801, 1005, 1137, 1253, 1346, 1397], "permittivity_that_each_adds": [0.03, 0.0, 0.41, 0.57, 0.01, 0.85, 0.8, 0.18, 0.55, 0.24, 0.03, 0.05, 0.0, 0.0, 0.06, 0.01, 0.06, 0.0, 0.0, 0.01, 0.2, 0.01, 0.18, 0.02], "other_optical_frequencies_cm-1": [75, 100, 107, 114, 130, 141, 166, 177, 205, 225, 241, 242, 262, 271, 290, 432, 461, 619, 652, 725, 736, 804, 1003, 1144, 1255, 1344, 1427], "highest_polar_longitudinal_frequency_cm-1": 1479}, "ground_state": {"method": "r²SCAN", "program": "dft", "energy_above_hull_meV_per_atom": 12, "magnetic_order": "none"}, "notes_on_the_results": {"notes": ["Of the 4.28 that the ions add to the mean permittivity, 0.85 comes from the vibration at 203 cm⁻¹ (kinetic energy 67% O and 25% Sr), 0.80 from that at 216 cm⁻¹ (66% O and 28% Sr) and 0.57 from that at 167 cm⁻¹ (73% O and 18% Sr). The lowest vibration that adds 0.1 or more is at 146 cm⁻¹ (69% O and 22% Sr), and adds 0.41. The polar vibrations' mean frequency, weighted by what each adds and taken over inverse squares, is 211 cm⁻¹.", "The lowest optical vibration's kinetic energy is 63% Sr and 31% O, and the highest one's 73% B and 27% O.", "The structure's symmetry forbids piezoelectricity.", "The remaining notes are on the crystal's structure and ground state.", "Another structure of this formula, a measured one (COD 1510800) in space group P2_1/c, lies 8 meV per atom below the crystal."]}, "run_times": {"this_property": ["r²SCAN DFPT Γ-point phonons, permittivity and Born charges with their ground state (18 atoms, 36 k-points, further k-points of its own for the field's response): 42 s on 16 vCPUs (Intel Xeon)."]}}